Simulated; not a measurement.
{"formula": "IrPS", "space_group": "P2_13", "property": "elastic stiffness", "method": {"name": "r²SCAN, from the stresses under strains of about 1% with the atoms relaxed, at 0 K", "program": "dft", "known_error": "In our tests of r²SCAN on semiconductors and insulators without moments, the bulk modulus was typically 6% from the measured one (167 crystals), and the shear modulus 4%, mostly too high (57)."}, "notes": ["The constants are the independent ones, in Voigt's notation.", "The first three moduli are a polycrystal's, as Hill's means of Reuss's and Voigt's bounds, and they give the sound speeds and the Debye temperature. The hydrostatic bulk modulus is a single crystal's, in the limit of zero pressure. The minimum conductivity is Cahill's estimate of what vibrations alone would carry in the same solid fully disordered, at high temperature, and isn't the crystal's.", "An elastically stable crystal can still have unstable vibrations.", "The values leave out spin–orbit coupling.", "The remaining notes are on the crystal's structure and ground state.", "The gap in r²SCAN is typically 20 to 30% too narrow, by our tests."], "structure": {"cell": {"a": 5.667}, "sites": [["Ir", "4a", 0.2562, 0.2562, 0.2562], ["P", "4a", 0.8616, 0.8616, 0.8616], ["S", "4a", 0.64, 0.64, 0.64]], "relaxed_in": "r²SCAN", "starting_structure": "a calculated one from the Materials Project"}, "values": {"bulk_modulus_GPa": 204, "shear_modulus_GPa": 139, "young_modulus_GPa": 341, "poisson_ratio": 0.22, "elastically_stable": true, "elastic_constants_GPa": {"C11": 459, "C12": 77.3, "C44": 113}, "density_g_per_cm3": 9.31, "hydrostatic_bulk_modulus_GPa": 204, "bulk_modulus_bounds_GPa": [204, 204], "shear_modulus_bounds_GPa": [135, 144], "universal_anisotropy_index": 0.34, "bulk_over_shear_modulus": 1.47, "young_moduli_along_x_y_z_GPa": [437, 437, 437], "linear_compressibilities_along_x_y_z_per_TPa": [1.63, 1.63, 1.63], "longitudinal_sound_speed_km_per_s": 6.47, "transverse_sound_speed_km_per_s": 3.87, "mean_sound_speed_km_per_s": 4.28, "debye_temperature_K": 515, "minimum_lattice_thermal_conductivity_W_per_m_K": 1.3}, "measured": ["Measured on IrPS (pyrite type): density 9.4 g/cm³ (298 K, X-ray density)."], "ground_state": {"method": "r²SCAN", "program": "dft", "energy_above_hull_meV_per_atom": 14, "magnetic_order": "none"}, "notes_on_the_results": {"notes": ["The remaining notes are on the crystal's structure and ground state.", "The crystal lies 14 meV per atom above another structure of this formula, one built by analogy with a form of IrSbS, in space group Pca2_1."]}, "run_times": {"this_property": ["r²SCAN relaxation in a fixed cell for the elastic constants, 2 runs (12 atoms, 5×5×5 k-mesh, 5 steps): 15 to 18 s each on 16 vCPUs (AMD EPYC)."]}}